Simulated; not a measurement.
{"formula": "Ta", "space_group": "Im-3m", "property": "vacancy", "of": {"defect": "Ta vacancy", "charge": 0}, "method": {"name": "r²SCAN supercell, relaxed in a fixed cell", "program": "dft", "known_error": "In 25 pure metals the vacancy's energy was 0.3 eV from the measured one on average and up to 1.1 eV off; no alloy or metallic compound was checked, and of magnetic compounds only two oxides, whose O vacancies were 0.3 and 0.9 eV too high."}, "notes": ["It is in a supercell of 54 atoms that repeats every 9.9 Å.", "The values leave out spin–orbit coupling.", "The remaining notes are on the crystal's structure and ground state.", "A real form can lie above another if it is made at high pressure or temperature. DFT can also misrank two forms, as r²SCAN puts rutile above anatase, and hcp Co above bcc."], "caution": "The crystal's structure or ground state is in some doubt; see the notes after the results.", "values": {"formation_energy_with_its_atom_put_in_its_element_eV": 3.12, "the_same_with_no_atom_moved_eV": 3.75, "element_as": "bcc Ta (space group Im-3m)", "change_of_net_moment_muB": 0.0}, "measured": ["The measured formation enthalpy of a vacancy is 2.9 eV, by positron annihilation (quoted from Kraftmakher's compilation).", "Measured on Ta (Im-3m): vacancy formation energy 2.8 eV (monovacancy formation enthalpy, positron annihilation).", "Measured on Ta (Im-3m): vacancy formation energy 2.9 eV (uncertainty 0.4, possibly spread of several experiments)."], "structure": {"cell": {"a": 3.305}, "sites": [["Ta", "2a", 0, 0, 0]], "relaxed_in": "r²SCAN", "starting_structure": "a measured one from the Crystallography Open Database"}, "ground_state": {"method": "r²SCAN", "program": "dft", "energy_above_hull_meV_per_atom": 9, "magnetic_order": "none"}, "notes_on_the_results": {"notes": ["Relaxing moves the nearest atoms: 14 Ta by between 0.17 Å inwards and 0.09 Å outwards.", "A learned potential (PET-OMat) gave DFT its first guess, and found no other low minimum by pushing the atoms around this vacancy.", "The remaining notes are on the crystal's structure and ground state.", "The crystal lies 9 meV per atom above another structure of this formula, a measured one (COD 2105715) in space group P-42_1m."]}, "run_times": {"this_property": ["The learned potential PET-OMat, relaxations of a supercell with a vacancy (53 atoms, 1 defect position): 20 s on 16 vCPUs (Intel Xeon).", "r²SCAN relaxation in a fixed cell, 2 runs (3×3×3 k-mesh, 3 steps): 35 s (54 atoms) and 98 s (53 atoms) on 16 vCPUs.", "r²SCAN single point, 3 runs (53 atoms): from 39 s (3×3×3 k-mesh, spin-polarised) to 76 s (128 k-points) on 16 vCPUs, summing to 2.6 min.", "r²SCAN single point, 3 runs: from 1 s (1 atom, 1,458 k-points) to 29 s (53 atoms, 3×3×3 k-mesh) on 4 vCPUs (AMD EPYC), summing to 32 s.", "Together these used 84 vCPU-minutes.", "Its runs, timed or not, include those on the perfect crystal, but not any shared ones behind its element's energy."]}}